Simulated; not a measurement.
{"formula": "LaPd5", "space_group": "P6/mmm", "property": "vacancy", "of": {"defect": "La vacancy", "charge": 0}, "method": {"name": "r²SCAN supercell, relaxed in a fixed cell", "program": "dft", "known_error": "In 25 pure metals the vacancy's energy was 0.3 eV from the measured one on average and up to 1.1 eV off; no alloy or metallic compound was checked, and of magnetic compounds only two oxides, whose O vacancies were 0.3 and 0.9 eV too high."}, "notes": ["It is in a supercell of 54 atoms that repeats every 9.3 Å.", "In the compound the chemical potential of La is at most its element's, and wherever it is lower, the vacancy costs less by as much."], "caution": "Some of these results are doubtful; see the notes after them.", "values": {"formation_energy_with_its_atom_put_in_its_element_eV": 5.99, "the_same_with_no_atom_moved_eV": 6.08, "element_as": "double hcp La (space group P6_3/mmc)", "change_of_net_moment_muB": 0.0}, "structure": {"cell": {"a": 5.346, "c": 4.465}, "sites": [["La", "1a", 0, 0, 0], ["Pd", "2c", "1/3", "2/3", 0], ["Pd", "3g", 0.5, 0, 0.5]], "relaxed_in": "r²SCAN", "starting_structure": "a measured one from the Crystallography Open Database"}, "ground_state": {"method": "r²SCAN", "program": "dft", "energy_above_hull_meV_per_atom": 0, "magnetic_order": "none"}, "notes_on_the_results": {"notes": ["The energy with no atom moved is rough, since it adds the gain by relaxing as found on the relaxation's coarser k-points.", "Relaxing moves the nearest atoms: 18 Pd by between 0.11 Å inwards and 0.02 Å outwards.", "The final run's finer k-points lowered the vacancy's energy by 0.15 eV, which is included. A learned potential (PET-OMat) gave DFT its first guess, and found no other low minimum by pushing the atoms around this vacancy."]}, "run_times": {"this_property": ["The learned potential PET-OMat, relaxations of a supercell with a vacancy (53 atoms, 1 defect position): 62 s on 16 vCPUs (AMD EPYC).", "r²SCAN relaxation in a fixed cell, 2 runs (18 k-points, 4 steps): 21 s (53 atoms) and 21 s (54 atoms) on 16 vCPUs (AMD EPYC).", "r²SCAN single point, 3 runs (53 atoms): from 28 s (18 k-points, spin-polarised) to 81 s (245 k-points) on 16 vCPUs (AMD EPYC), summing to 2.4 min.", "r²SCAN single point, 3 runs: from 8 s (6 atoms, 162 k-points) to 49 s (53 atoms, 18 k-points) on 4 vCPUs (AMD EPYC), summing to 76 s.", "Together these used 72 vCPU-minutes.", "Its runs, timed or not, include those on the perfect crystal, but not any shared ones behind its element's energy."]}}